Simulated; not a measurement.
{"formula": "Li2BaSiO4", "space_group": "P6_3cm", "property": "band gap", "method": {"name": "HSE06, without phonons or spin–orbit coupling, but for the values that name the coupling", "program": "dft"}, "values": {"band_gap_eV": 6.31, "gap_type": "direct", "valence_top_at": "Γ", "conduction_bottom_at": "Γ", "least_direct_gap_eV": 6.31, "band_gap_with_spin_orbit_eV": 6.31}, "structure": {"cell": {"a": 8.101, "c": 10.581}, "sites": [["Li", "6c", 0.2262, 0, 0], ["Li", "6c", 0.2671, 0, 0.3615], ["Ba", "6c", 0.4265, 0, 0.6486], ["Si", "2a", 0, 0, 0.2327], ["Si", "4b", "1/3", "2/3", 0.4022], ["O", "2a", 0, 0, 0.391], ["O", "4b", "1/3", "2/3", 0.2481], ["O", "6c", 0.1926, 0, 0.1859], ["O", "12d", 0.2241, 0.4462, 0.9529]], "relaxed_in": "r²SCAN", "starting_structure": "a measured one from the Crystallography Open Database"}, "ground_state": {"method": "r²SCAN", "program": "dft", "energy_above_hull_meV_per_atom": 0, "band_gap_eV": 5.32, "magnetic_order": "none"}, "notes_on_the_results": {"notes": ["Spin–orbit coupling doesn't change the gap in r²SCAN on this structure, and so is taken not to change HSE06's."], "on_the_method": {"known_error": "In our tests on 19 crystals other than halides to which it gave over 6 eV, HSE06 missed the measured gap, mostly an edge of absorption, by 0.65 eV on average, and was usually too narrow."}}, "run_times": {"this_property": ["HSE06 single point with band energies (48 atoms, 18 k-points, bands at 3 k-points): 72 s on 16 vCPUs (AMD EPYC).", "r²SCAN+SOC single point with band energies (48 atoms, 3×3×3 k-mesh, with a search for the band edges over many further k-points): 2.5 min on 16 vCPUs (AMD EPYC).", "Together these used 60 vCPU-minutes.", "Of these, the runs added for a study of the band edges with spin–orbit coupling (methods run: r²SCAN+SOC) used 41 vCPU-minutes.", "A calculation may also rest on runs that weren't added for it."]}}